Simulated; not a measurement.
{"formula": "CsGd2CuTeS3", "space_group": "Cmcm", "property": "band gap", "method": {"name": "HSE06, without phonons or spin–orbit coupling, but for the values that name the coupling", "program": "dft", "known_error": "In our tests on 80 compounds of Cu or Ag, HSE06 missed the measured gap by 0.35 eV on average, and was usually too narrow."}, "notes": ["That is with the moments along c, and is only an estimate, since a magnet's band edges may be other states in the two methods.", "Coordinates of k are in the reciprocal axes of the conventional cell.", "The remaining notes are on the crystal's structure and ground state.", "r²SCAN+rVV10 can choose the wrong magnetic order, or give one to a crystal that really has none."], "values": {"band_gap_eV": 2.12, "gap_type": "indirect", "valence_top_at": "Γ", "conduction_bottom_at": "zone-boundary point k = (0, 1, 0)", "least_direct_gap_eV": 2.32, "least_direct_gap_at": "zone-boundary point k = (0, 1, 0)", "band_gap_with_spin_orbit_eV": 2.1}, "structure": {"cell": {"a": 4.146, "b": 14.651, "c": 14.036}, "sites": [["Cs", "4c", 0, 0.0972, 0.25], ["Gd", "8f", 0, 0.352, 0.0664], ["Cu", "4c", 0, 0.8249, 0.25], ["Te", "4a", 0, 0, 0], ["S", "4c", 0, 0.4064, 0.25], ["S", "8f", 0, 0.2616, 0.6094]], "relaxed_in": "r²SCAN+rVV10", "starting_structure": "a calculated one from the Open Quantum Materials Database"}, "ground_state": {"method": "r²SCAN+rVV10", "program": "dft", "energy_above_hull_meV_per_atom": 0, "band_gap_eV": 1.5, "band_gap_with_spin_orbit_eV": 1.48, "magnetic_order": "antiferromagnetic"}, "notes_on_the_results": {"notes": ["The gap with spin–orbit coupling is HSE06's, less the 0.02 eV that the coupling takes from the gap in r²SCAN+rVV10 on this structure."]}, "run_times": {"this_property": ["HSE06 single point with band energies (16 atoms, 20 k-points, bands at 4 k-points, spin-polarised): 2.6 min on 16 vCPUs (Intel Xeon)."]}}